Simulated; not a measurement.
{"formula": "Ba2ZnIn3Al4", "space_group": "P-4m2", "property": "orbital make-up of the electronic states", "method": {"name": "r²SCAN, with Löwdin's projections of the states", "program": "our DFT code", "known_error": "In our tests on 61 crystals, our DFT code and VASP agreed within 0.05 eV on a centre and 1 point on a share nine times in ten, but another choice of orbitals often changes a share by 10 to 60% of itself, and typically moves a centre by 0.1 eV, or by 0.3 for an early metal's d and 0.7 for a metal's p."}, "notes": ["Our DFT code projects the states on free atoms' orbitals, made orthogonal by Löwdin's method, and our own script averages over energy, so counts and shares are approximate.", "A shell's centre is the mean energy of the middle 80% of its filled states, over all its element's atoms, and its marks are the means around their 10% and 90% points. Its count includes its share of the bonds, so a formally empty shell has one too.", "In our tests against measurement (in arXiv:1505.05245 and arXiv:2007.11150), r²SCAN put the d states of Zn and Cd 1.6 to 3.2 eV too high.", "Energies are from the Fermi level, and states are counted down to −17 eV. A shell may have gaps between its marks, so its centre is a mean and needn't be a level. Weight in a distant band can pull a mark far out, and the centre too.", "Densities of states are of both spins, and are converged to about 5%, except beside narrow peaks and in dips. Those at the Fermi level are averaged over about 0.1 eV, so beside a steep edge they take in its tail.", "The rest of the states lies in shells that aren't named, such as most elements' outer s, or in no orbital, as between the atoms. Most metals' empty p shells aren't projected on, so their neighbours' counts and shares take in part of that weight.", "The empty d shell of Ba is projected on for the shares, and not for the counts.", "The d shell of Ba is wide enough to take in part of the neighbours' states, so its weight at the Fermi level can be too high.", "These states are calculated without spin–orbit coupling, which would split Ba 5p and In 5p."], "structure": {"cell": {"a": 4.691, "c": 11.629}, "sites": [["Ba", "2g", 0, 0.5, 0.2437], ["Zn", "1a", 0, 0, 0], ["In", "1b", 0.5, 0.5, 0], ["In", "2g", 0, 0.5, 0.6367], ["Al", "1c", 0.5, 0.5, 0.5], ["Al", "1d", 0, 0, 0.5], ["Al", "2g", 0, 0.5, 0.8755]], "relaxed_in": "r²SCAN", "starting_structure": "a calculated one from the Alexandria database"}, "values": {"filled_shells": {"Ba 5p": {"electrons_per_atom": 5.9, "centre_eV": -13.71, "lower_mark_eV": -13.8, "upper_mark_eV": -13.0}, "Zn 3d": {"electrons_per_atom": 10.0, "centre_eV": -7.29, "lower_mark_eV": -7.5, "upper_mark_eV": -7.1}, "In 5s": {"electrons_per_atom": 1.1, "centre_eV": -6.06, "lower_mark_eV": -8.3, "upper_mark_eV": -2.6}, "In 5p": {"electrons_per_atom": 2.5, "centre_eV": -2.78, "lower_mark_eV": -6.9, "upper_mark_eV": -0.7}, "Al 3p": {"electrons_per_atom": 2.4, "centre_eV": -2.74, "lower_mark_eV": -7.6, "upper_mark_eV": -0.6}}, "states_at_the_fermi_level_per_eV_per_atom": 0.27, "mean_states_per_eV_per_atom_in_ranges_from_the_fermi_level": {"−1.5 to 0 eV": 0.45, "−0.3 to 0 eV": 0.32, "0 to 0.3 eV": 0.25, "0 to 1.5 eV": 0.33}, "shares_at_the_fermi_level_percent": {"Al 3p": 36, "In 5p": 22, "Ba 5d": 19, "In 5s": 3, "the rest": 19}, "states_at_the_fermi_level_per_eV_per_atom_of_its_element": {"Ba 5d": 0.26, "Zn 3d": 0.008, "In 5s": 0.027, "In 5p": 0.2, "Al 3p": 0.25}}, "ground_state": {"method": "r²SCAN", "program": "our DFT code", "energy_above_hull_meV_per_atom": 38, "magnetic_order": "none"}, "notes_on_the_results": {"notes": ["Within 1.5 eV of the Fermi level the density of states, per eV and atom and averaged over about 0.1 eV, is highest (0.63) at −1.00 eV. It stays above half of that from −2.73 to −0.18 eV, which reaches beyond those 1.5 eV. Within 1.5 eV of the Fermi level it is lowest (0.19) at +0.45 eV."]}, "run_times": {"this_property": ["Our DFT code, r²SCAN single point with density of states, 2 runs (10 atoms, 192 k-points, 1,176-point k-mesh for the density of states): 30 to 31 s each on 16 vCPUs (AMD EPYC).", "Of these, the runs added for the analysis of the shells (methods run: r²SCAN) used 8.3 vCPU-minutes.", "Of these, the runs added for the analysis of the Fermi level (methods run: r²SCAN) used 8.0 vCPU-minutes.", "A calculation may also rest on runs that weren't added for it."]}}